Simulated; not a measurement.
{"formula": "CsDyZnTe3", "space_group": "Cmcm", "property": "the band gap in LAK, TASK, mTASK or HLE17, semilocal stand-ins for a hybrid", "method": {"name": "a meta-GGA made for gaps, starting from the crystal as relaxed in r²SCAN+rVV10", "program": "VASP 6.6.1", "settings": {"functional": "TASK"}, "run_in": "TASK", "in_general": "Each meta-GGA is self-consistent on the ground state's structure and magnetic order, without spin–orbit coupling. Against measured gaps, our mean signed errors for s–p semiconductors and for insulators over 4.5 eV were: TASK +0.1 and −0.5 eV, mTASK +0.4 and +0.5, LAK −0.2 and −2.4, HLE17 −0.3 and −1.7, and r²SCAN −0.6 and −2.5. All were low for oxides with empty d shells, and TASK averaged −0.7 in oxides and fluorides. VASP gives the levels, and our own scripts find the band edges. Any check in GPAW calls Libxc through a wrapper of our own for LAK and HLE17, and makes some of its PAW files afresh.", "caveats": ["Our PAW files hold the 4f electrons of Dy in the core, as those of a trivalent ion, so its 4f moments and levels are left out unless a method treats that shell by name."]}, "structure": {"cell": {"a": 4.376, "b": 16.74, "c": 11.604}, "sites": [["Cs", "4c", 0, 0.2556, 0.25], ["Dy", "4a", 0, 0, 0], ["Zn", "4c", 0, 0.5402, 0.25], ["Te", "4c", 0, 0.9419, 0.25], ["Te", "8f", 0, 0.377, 0.557]], "relaxed_in": "r²SCAN+rVV10", "starting_structure": "a measured one from the Crystallography Open Database"}, "values": {"band_gap_in_TASK_in_eV": 2.5, "excess_of_the_least_direct_gap_over_the_band_gap_in_TASK_in_eV": 0}, "notes_on_the_results": {"notes": ["Band gap in TASK, by VASP, on the structure that r²SCAN+rVV10 gave: 2.50 eV, direct, at Γ.", "Band gap in r²SCAN+rVV10 itself, by our DFT code in the ground state: 1.69 eV, direct, at Γ."]}, "run_times": {"this_calculation": ["VASP, TASK ground state and band-edge search (12 atoms, 24 k-points): 4.3 min on 16 vCPUs (AMD EPYC)."]}}